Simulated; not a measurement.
{"formula": "UCrB4", "space_group": "Pbam", "property": "plasma frequency and Fermi velocity", "method": {"name": "r²SCAN", "program": "The DFT code and BoltzTraP2 26.3.1", "known_error": "In our tests on 28 metals, its plasma frequencies missed the measured ones by 13% in the median and were mostly too high, most of all in the magnets Fe and FeSn, at 1.7 and 2.6 times the measured."}, "notes": ["BoltzTraP2 interpolated the bands from 637 irreducible k-points. The sums over the Fermi surface are at 300 K, without spin–orbit coupling. The plasma frequency is Drude's, unscreened. All electrons are taken to have one mean free path λ, which isn't calculated. Correlations that make electrons heavier are left out.", "In reality an actinide's 5f bands are much changed by spin–orbit coupling and by correlation, which are left out, so these figures are only a rough guide wherever those bands reach the Fermi level.", "These are the figures of the magnetic order that is given, and can change much with that order.", "The remaining notes are on the crystal's structure and ground state.", "A partly filled 5f shell has several states in r²SCAN, and a calculation can end in one that is up to 0.1 eV per atom above the lowest, with another gap and another ranking of the magnetic orders. In our tests, r²SCAN's volumes for metals with moments on uranium ran from 4% too small to 7% too large.", "DFT can miss strong correlation in the 5f bands of uranium, so the real states at the Fermi level may be quite different.", "r²SCAN can give a metal moments that are too large, or that the real one lacks, and can choose the wrong order."], "caution": "The crystal's structure or ground state is in some doubt; see the notes after the results.", "values": {"plasma_frequency_eV": 1.87, "rms_fermi_velocity_1e5_m_per_s": 1.76, "resistivity_times_mean_free_path_1e-16_ohm_m2": 26.1, "lowest_plasma_frequency_eV": 1.82, "highest_plasma_frequency_eV": 1.95, "resistivity_times_mean_free_path_along_best_axis_1e-16_ohm_m2": 25.2, "resistivity_times_mean_free_path_along_worst_axis_1e-16_ohm_m2": 27.4}, "structure": {"cell": {"a": 5.927, "b": 11.476, "c": 3.461}, "sites": [["U", "4g", 0.1262, 0.1506, 0], ["Cr", "4g", 0.1312, 0.4118, 0], ["B", "4h", 0.0277, 0.6915, 0.5], ["B", "4h", 0.1146, 0.5458, 0.5], ["B", "4h", 0.1355, 0.9665, 0.5], ["B", "4h", 0.2156, 0.8128, 0.5]], "relaxed_in": "r²SCAN", "starting_structure": "a calculated one from the Materials Project"}, "ground_state": {"method": "r²SCAN", "program": "dft", "energy_above_hull_meV_per_atom": 0, "magnetic_order": "antiferromagnetic"}, "notes_on_the_results": {"notes": ["The plasma frequency is 1.95 eV along a, 1.84 along c and 1.82 along b, with a root mean square of 1.87. On their own k-mesh, these sums have 0.42 states per eV and atom at the Fermi level.", "The resistivity times λ is 25.2 × 10⁻¹⁶ Ω m² along c, 25.7 along a and 27.4 along b, with a harmonic mean of 26.1.", "The remaining notes are on the crystal's structure and ground state.", "The ground state's moments on uranium are the spins alone, without the orbital moments that spin–orbit coupling brings. The real moments on uranium, and their order, may be quite different, and in many such metals they vanish.", "Spin–orbit coupling takes the ground state's density of states at the Fermi level from 0.42 to 0.52 per eV per atom."]}, "run_times": {"this_property": ["r²SCAN single point with band energies, 6 runs (24 atoms, 360 k-points, spin-polarised): from 2.4 min (bands at 238 k-points) to 3.2 min (bands at 318 k-points) on 16 vCPUs (AMD EPYC), summing to 16 min.", "BoltzTraP2, band interpolation and Boltzmann transport, 3 runs (24 atoms, 24 bands): from 5 s (88 irreducible k-points) to 8 s (637 irreducible k-points) on 4 vCPUs (AMD EPYC), summing to 18 s.", "Together these used 4.4 vCPU-hours."]}}